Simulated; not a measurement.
{"formula": "Gd0.25Y0.75NbO4", "space_group": "C2/c", "property": "random alloy", "of": {"alloy": "Gd1-xYxNbO4", "x": 0.75}, "method": {"name": "r²SCAN on a special quasirandom cell of 96 atoms, at 0 K and without the entropy of mixing; the gap is HSE06's without spin–orbit coupling, from that cell's highest filled level to its lowest empty one", "program": "The DFT code, and icet 4.0 for the arrangement"}, "notes": ["The gap is that of one small arrangement, whose outermost levels may lie on a few atoms, so it can differ in a larger cell.", "In our tests two codes' mixing energies differed by up to 1.3 meV per atom, which here would be 0.04 eV in the interaction parameter.", "r²SCAN can choose the wrong magnetic order for an end member, or give one to a crystal that really has none.", "The cell holds only 4 Gd atoms, so it is a rough stand-in for a random alloy.", "The distances are means over each shared site's 8 nearest atoms.", "Our list of phases has no other structure of this formula, so none was compared."], "values": {"band_gap_eV": 5.25, "mixing_energy_meV_per_atom": 0.5, "interaction_parameter_eV_per_shared_site": 0.017, "formation_energy_eV_per_atom": -3.45, "net_spin_moment_μB_per_atom": 0.0, "mean_sizes_of_spin_moments_in_atomic_spheres_μB": {"Gd": 6.88}, "density_g_per_cm3": 5.86, "volume_Å3_per_atom": 12.41, "volume_above_vegards_law_percent": 0.0, "mean_nearest_neighbour_distances_Å": {"Gd–O": 2.39, "Y–O": 2.36}}, "structure": {"cell": {"a": 7.103, "b": 11.018, "c": 5.103, "beta": 131.79}, "sites": [[{"Gd": 0.25, "Y": 0.75}, "4e", 0, 0.1285, 0.25], ["Nb", "4e", 0, 0.608, 0.25], ["O", "8f", 0.1597, 0.2899, 0.6617], ["O", "8f", 0.2464, 0.4675, 0.2002]], "relaxed_in": "r²SCAN", "starting_structure": "one between the relaxed GdNbO4 and YNbO4, both begun in the structure of GdNbO4, which is a calculated one from the Materials Project"}, "ground_state": {"method": "r²SCAN", "program": "dft", "energy_above_hull_meV_per_atom": 1}, "notes_on_the_results": {"notes": ["The cell's spins were started in the antiferromagnetic order that was found for GdNbO4. No other start was tried, so a lower state may exist, and a real alloy's spins may be disordered. The mixing energy is taken from each end member's own lowest state, which for YNbO4 has no moments.", "The search for the arrangement kept half of the Y atoms on the sites of each direction of spin, as a random alloy has them on average.", "The structure is the supercell's average, in GdNbO4's symmetry, and the atoms lie up to 0.03 Å from its sites. A learned potential took the relaxation's first steps, and DFT finished it.", "The formation energy is relative to hcp Y (ferromagnetic in r²SCAN, unlike the real metal; the moments lower it by about 40 meV per atom), ferromagnetic hcp Gd, bcc Nb and O₂ molecules."], "on_the_method": {"known_error": "In our tests on 35 oxides of early transition metals to which it gave over 4 eV, HSE06's gap was always wider than the measured one, mostly an edge of absorption, by 1.0 eV on average."}}, "run_times": {"this_property": ["r²SCAN single point, 11 runs: from 9 s (12 atoms, 60 k-points, spin-polarised, light settings) to 50 s (12 atoms, 256 k-points, spin-polarised) on 4 vCPUs, summing to 3.5 min.", "r²SCAN single point, 7 runs (spin-polarised): from 9 s (24 atoms, 30 k-points, light settings) to 14 min (96 atoms, 48 k-points) on 16 vCPUs, summing to 15 min.", "r²SCAN relaxation, 2 runs (12 atoms): 12 s (75 k-points, 6 steps) and 23 s (60 k-points, spin-polarised, 7 steps) on 4 vCPUs.", "r²SCAN relaxation (96 atoms, 8 k-points, spin-polarised, 5 steps): 96 s on 16 vCPUs (Intel Xeon).", "r²SCAN single point with band energies, 5 runs (12 atoms): from 7 s (75 k-points, bands at 27 k-points) to 2.0 min (256 k-points, bands at 111 k-points, spin-polarised) on 4 vCPUs, summing to 4.3 min.", "r²SCAN single point with band energies, 3 runs: from 10 s (12 atoms, 75 k-points, bands at 111 k-points) to 37 min (96 atoms, 48 k-points, bands at 49 k-points, spin-polarised) on 16 vCPUs, summing to 45 min.", "The learned potential PET-MAD, first guess at the structure, which DFT may not use (12 atoms): 13 s on 4 vCPUs (Intel Xeon).", "The learned potential PET-OMat, relaxations of the shaken end members, with the choice of their supercell (96 atoms): 39 s on 4 vCPUs (Intel Xeon).", "icet and the learned potential PET-OMat, search for a special quasirandom structure, and its relaxation to start DFT from, 2 runs (96 atoms): 27 to 29 s each on 4 vCPUs.", "HSE06 single point with band energies (96 atoms, 4 k-points, bands at 1 k-point, spin-polarised): 9.5 min on 32 vCPUs (Intel Xeon).", "Together these used 22 vCPU-hours.", "Its runs, timed or not, include those on its pure end members."]}}